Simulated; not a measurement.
{"formula": "C14H9ClN4O2", "space_group": "P2_1", "property": "orbital make-up of the electronic states", "method": {"name": "r²SCAN+rVV10, with Löwdin's projections of the states", "program": "our DFT code", "known_error": "In our tests on 61 crystals, our DFT code and VASP agreed within 0.05 eV on a centre and 1 point on a share nine times in ten, but another choice of orbitals often changes a share by 10 to 60% of itself, and typically moves a centre by 0.1 eV, or by 0.3 for an early metal's d and 0.7 for a metal's p."}, "notes": ["Our DFT code projects the states on free atoms' orbitals, made orthogonal by Löwdin's method, and our own script averages over energy, so counts and shares are approximate.", "A shell's centre is the mean energy of the middle 80% of its filled states, over all its element's atoms, and its marks are the means around their 10% and 90% points. Its count includes its share of the bonds, so a formally empty shell has one too.", "Energies are from the valence-band top, and states are counted down to −12 eV. A shell may have gaps between its marks, so its centre is a mean and needn't be a level. Weight in a distant band can pull a mark far out, and the centre too.", "The shares of the highest filled and the lowest empty state are means over any states that are degenerate with them. Those within 0.3 eV can differ, since a flatter band nearby can outweigh that state.", "The rest of the states lies in shells that aren't named, such as most elements' outer s, or in no orbital, as between the atoms.", "The remaining notes are on the crystal's structure and ground state.", "In a crystal of molecules, the gap in r²SCAN+rVV10 was typically 35 to 45% narrower than by G₀W₀ in our tests."], "caution": "Some of these results are doubtful; see the notes after them.", "values": {"filled_shells": {"C 2p": {"electrons_per_atom": 2.8, "centre_eV": -4.98, "lower_mark_eV": -9.8, "upper_mark_eV": -1.1}, "H 1s": {"electrons_per_atom": 0.7, "centre_eV": -6.01, "lower_mark_eV": -9.9, "upper_mark_eV": -3.5}, "O 2p": {"electrons_per_atom": 4.3, "centre_eV": -3.99, "lower_mark_eV": -8.7, "upper_mark_eV": -1.6}, "N 2p": {"electrons_per_atom": 2.8, "centre_eV": -5.43, "lower_mark_eV": -10.5, "upper_mark_eV": -1.4}, "Cl 3p": {"electrons_per_atom": 5.1, "centre_eV": -3.03, "lower_mark_eV": -6.3, "upper_mark_eV": -1.2}}, "shares_within_0.3_eV_of_the_valence_band_top_percent": {"C 2p": 76, "N 2p": 16, "Cl 3p": 7, "O 2p": 1, "the rest": 1}, "shares_within_0.3_eV_of_the_conduction_band_bottom_percent": {"O 2p": 46, "N 2p": 31, "C 2p": 20, "the rest": 3}, "shares_of_the_highest_filled_state_percent": {"C 2p": 76, "N 2p": 13, "Cl 3p": 9, "the rest": 1}, "shares_of_the_lowest_empty_state_percent": {"O 2p": 46, "N 2p": 31, "C 2p": 20, "the rest": 3}}, "structure": {"cell": {"a": 7.533, "b": 6.809, "c": 12.357, "beta": 91.23}, "sites": [["C", "2a", 0.0252, -0.0019, 0.3747], ["C", "2a", 0.0855, 0.3951, 0.1375], ["C", "2a", 0.0751, 0.0728, 0.4755], ["C", "2a", 0.145, 0.393, 0.032], ["C", "2a", 0.152, 0.958, 0.2979], ["C", "2a", 0.1973, 0.4419, 0.2248], ["C", "2a", 0.2526, 0.1095, 0.5], ["C", "2a", 0.3222, 0.441, 0.0127], ["C", "2a", 0.3294, 0, 0.3201], ["C", "2a", 0.3733, 0.4885, 0.2048], ["C", "2a", 0.3775, 0.0769, 0.4212], ["C", "2a", 0.3892, 0.4359, 0.9032], ["C", "2a", 0.4351, 0.4892, 0.0999], ["C", "2a", 0.4503, 1.0005, 0.1351], ["H", "2a", -0.0253, 0.1036, 0.5346], ["H", "2a", 0.0562, 0.3538, 0.9654], ["H", "2a", 0.113, 0.4691, 0.6446], ["H", "2a", 0.1135, 0.8925, 0.221], ["H", "2a", 0.1479, 0.4394, 0.3065], ["H", "2a", 0.2956, 0.1687, 0.5777], ["H", "2a", 0.3382, 0.0741, 0.0979], ["H", "2a", 0.4626, 0.5214, 0.2722], ["H", "2a", 0.4269, 0.0231, 0.9139], ["O", "2a", 0.3623, 0.7337, 0.622], ["O", "2a", 0.3774, 0.5931, 0.465], ["N", "2a", 0.2945, 0.3583, 0.818], ["N", "2a", 0.3861, 0.3716, 0.7308], ["N", "2a", 0.4398, 0.6378, 0.5543], ["N", "2a", 0.4578, 0.9595, 0.2419], ["Cl", "2a", 0.1334, 0.8341, 0.8381]], "relaxed_in": "r²SCAN+rVV10", "starting_structure": "a measured one from the Crystallography Open Database"}, "ground_state": {"method": "r²SCAN+rVV10", "program": "our DFT code", "energy_above_hull_meV_per_atom": 420, "magnetic_order": "none"}, "notes_on_the_results": {"notes": ["What a shell has below the lowest energy that is counted, as in the 2s bands of N, O and F, is left out, so its count can be short. That limit may run through a band here, so the marks and centres of N 2p may depend on it.", "The remaining notes are on the crystal's structure and ground state.", "Its volume ends 7% smaller than in the measured structure from which it began. The calculation leaves out thermal and zero-point expansion."]}, "run_times": {"this_property": ["Our DFT code, r²SCAN+rVV10 single point with density of states (60 atoms, 48 k-points, 320-point k-mesh for the density of states): 3.9 min on 16 vCPUs (AMD EPYC)."]}}